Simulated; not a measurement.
{"formula": "Ba2AuAs", "space_group": "R3m", "property": "effective masses", "method": {"name": "r²SCAN+rVV10 without spin–orbit coupling or phonons, as the bare bands' conductivity masses, averaged over each edge's carriers at 300 K", "program": "The DFT code and BoltzTraP2 26.3.1", "known_error": "We have no test on bands as narrow as its holes', whose masses depend strongly on the functional, and whose real carriers often hop as small polarons, while in our tests the electrons' masses of 12 semiconductors were 8% off HSE06's."}, "notes": ["A carrier's mass is the harmonic mean over directions.", "The distance to the next band is the least at one k-point, among the states within 0.1 eV of the edge.", "Spin–orbit coupling on its heavy atoms can change the masses markedly.", "Coordinates of k are in the reciprocal axes of the conventional cell."], "caution": "Some of these results are doubtful; see the notes after them.", "structure": {"cell": {"a": 4.675, "c": 23.575}, "sites": [["Ba", "3a", 0, 0, 0], ["Ba", "3a", 0, 0, 0.1843], ["Au", "3a", 0, 0, 0.4267], ["As", "3a", 0, 0, 0.5915]], "relaxed_in": "r²SCAN+rVV10", "starting_structure": "a calculated one from the Alexandria database"}, "values": {"electron_mass_mₑ": 0.46, "electron_masses_by_direction_mₑ": {"in the ab plane": 0.43, "along c": 0.55}, "electron_density_of_states_mass_mₑ": 0.91, "effective_density_of_conduction_states_at_300_K_per_cm3": 2.2e+19, "conduction_bottom_at": "zone-boundary point k = (0, 0.5, 1)", "distance_to_the_next_conduction_band_eV": 1.21, "hole_mass_mₑ": 5.2, "hole_masses_by_direction_mₑ": {"in the ab plane": 4.8, "along c": 6.0}, "hole_density_of_states_mass_mₑ": 17, "effective_density_of_valence_states_at_300_K_per_cm3": 1.8e+21, "valence_top_at": "zone-boundary point k = (0.5, 0, 0.5)", "distance_to_the_next_valence_band_eV": 0.0}, "ground_state": {"method": "r²SCAN+rVV10", "program": "dft", "energy_above_hull_meV_per_atom": 122, "magnetic_order": "none"}, "notes_on_the_results": {"notes": ["HSE06 puts the valence top near k = (0.15, 0.15, 1.5), so the holes' masses may differ from these.", "The remaining notes are on the crystal's structure and ground state.", "Another structure of this formula, one from the Materials Project in space group Fm-3m, lies 106 meV per atom below the crystal.", "At its size, the gap in r²SCAN+rVV10 is typically 20 to 40% too narrow, by our tests, and can be under half the real one."]}, "run_times": {"this_property": ["r²SCAN+rVV10 single point with band energies, 2 runs (4 atoms, 196 k-points): 9 s (bands at 39 k-points) and 11 s (bands at 48 k-points) on 4 vCPUs (AMD EPYC).", "r²SCAN+rVV10 single point with band energies, 4 runs (4 atoms, 196 k-points): from 7 s (bands at 320 k-points) to 15 s (bands at 282 k-points) on 16 vCPUs, summing to 42 s.", "BoltzTraP2, band interpolation and Boltzmann transport (4 atoms, 4 bands, 591 irreducible k-points): 22 s on 4 vCPUs (AMD EPYC).", "Together these used 14 vCPU-minutes."]}}